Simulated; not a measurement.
{"formula": "CaRuF6", "space_group": "C2/m", "property": "Bader charges", "method": {"name": "r²SCAN+rVV10, with Bader's analysis of the density", "program": "our DFT code", "known_error": "In our tests on over 100 crystals, our DFT code's and VASP's mean charges of an element differed by 0.01 e in the median, and by about 0.3 e at most, in perchlorates, where our DFT code's match a calculation with all the electrons."}, "notes": ["A Bader charge is not an oxidation state: in a salt it's usually smaller, and in an alloy it also counts how the atoms share the space.", "Our own script averages the atoms' charges, and gives any maximum of the density on a bond between two like atoms of a non-metal or metalloid to those atoms.", "The remaining notes are on the crystal's structure and ground state.", "Without a U, the gap in r²SCAN+rVV10 of a compound with moments on an open d shell can be several times too narrow.", "r²SCAN+rVV10 can choose the wrong magnetic order, or give one to a crystal that really has none."], "caution": "The crystal's structure or ground state is in some doubt; see the notes after the results.", "values": {"mean_charges_e": {"Ca": 1.73, "Ru": 2.22, "F": -0.66}, "mean_basin_volumes_Å3": {"Ca": 12.1, "Ru": 10.6, "F": 13.7}}, "structure": {"cell": {"a": 5.434, "b": 7.711, "c": 5.111, "beta": 100.85}, "sites": [["Ca", "2a", 0, 0, 0], ["Ru", "2d", 0, 0.5, 0.5], ["F", "4i", 0.2241, 0, 0.6726], ["F", "8j", 0.1718, 0.3359, 0.7616]], "relaxed_in": "r²SCAN+rVV10", "starting_structure": "a calculated one from the Alexandria database"}, "ground_state": {"method": "r²SCAN+rVV10", "program": "our DFT code", "energy_above_hull_meV_per_atom": 23, "magnetic_order": "antiferromagnetic"}, "notes_on_the_results": {"notes": ["The remaining notes are on the crystal's structure and ground state.", "The crystal lies 23 meV per atom above another structure of this formula, one built by analogy in space group R-3.", "The ground state leaves out spin–orbit coupling, which is strong on Ru, and can change or remove the moments, and with them the order and any gap."]}, "run_times": {"this_property": ["Our DFT code, r²SCAN+rVV10 single point with Bader charges (16 atoms, 224 k-points, spin-polarised): 44 s on 16 vCPUs (Intel Xeon)."]}}